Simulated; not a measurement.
{"formula": "AuSbO4", "space_group": "C2/c", "property": "refractive index and optical absorption", "method": {"name": "r²SCAN by independent particles, moved to HSE06's gap, without excitons, local fields, phonons or spin–orbit coupling", "program": "dft", "known_error": "In our tests on 54 crystals with direct gaps over 1.2 eV, it missed the refractive index measured below the gap by 3% on average, while Abbe numbers were about a quarter too high, and absorption near the edge was often only half the measured."}, "notes": ["If p, d or f levels of Au and Sb form a band edge, spin–orbit coupling mixes them, which can brighten a weak or forbidden transition, though not one that parity forbids.", "If this gap lies between the filled and the empty d levels of Au, excitations within that shell can absorb light far below it.", "The onsets share the error of HSE06's gap. In our one test on a compound with trivalent Cu, Ag or Au, the mixed-valent AgO, HSE06's gap was a few tenths of an eV narrower than the measured one, though it often overstates other metals' gaps between d levels.", "Coordinates of k are in the reciprocal axes of the conventional cell.", "The remaining notes are on the crystal's structure and ground state.", "In our tests on compounds of Rh, Ir, Pd, Pt or Au with oxygen or a halogen, the gap in r²SCAN was typically 30 to 50% narrower than HSE06's, which may itself be too wide."], "caution": "Some of these results are doubtful; see the notes after them.", "values": {"refractive_index_at_long_wavelengths": 2.03, "electronic_permittivity": 4.11, "refractive_index_at_589_nm": 2.1, "refractive_index_at_589_nm_by_polarisation": {"along b": 2.03, "at 24° from c": 2.06, "at 28° from a": 2.22}, "birefringence_at_long_wavelengths": 0.168, "birefringence_at_589_nm": 0.186, "abbe_number": 17, "onset_of_direct_absorption_at_1_per_μm_eV": 3.83, "onset_above_band_gap_eV": 0.08, "onset_of_direct_absorption_at_10_per_μm_eV": 3.9, "direct_absorption_at_589_nm_per_μm": 0, "efficiency_of_an_ideal_solar_cell_0.5_μm_thick_by_direct_absorption_percent": 0.2}, "structure": {"cell": {"a": 8.678, "b": 7.052, "c": 6.515, "beta": 93.8}, "sites": [["Au", "4c", 0.25, 0.25, 0], ["Sb", "4e", 0, 0.5138, 0.25], ["O", "8f", 0.0272, 0.3163, 0.0291], ["O", "8f", 0.2172, 0.4324, 0.7689]], "relaxed_in": "r²SCAN", "starting_structure": "a guess, made by putting other elements into another crystal's structure, and relaxing or resizing it with learned potentials"}, "ground_state": {"method": "r²SCAN", "program": "dft", "energy_above_hull_meV_per_atom": 88, "magnetic_order": "none"}, "notes_on_the_results": {"notes": ["Every transition is moved up by 1.30 eV, which makes the least direct gap 3.83 eV, as in HSE06. The band gap in HSE06 is 3.75 eV, and without phonons nothing is absorbed between the two.", "The transition across r²SCAN's least direct gap, at the zone-boundary point k = (0.5, 0.5, −0.5), is forbidden or nearly so: its Kane energy 2|p|²/m is under 0.01 eV. The first transition at that point whose mean Kane energy is 1 eV or more lies 2.16 eV higher. But absorption is strong just above that gap, so the transition across the least direct gap doesn't describe the edge.", "The polarisations' onsets lie close together: their spread, from where one reaches 1 per μm to where all do, is 0.01 eV.", "Up to 11 eV, the mean ε₂, smoothed by 0.1 eV, has peaks of 2.0 at 4.0 eV, 4.7 at 4.9 eV, 4.9 at 7.3 eV and 2.8 at 9.3 eV.", "Spin–orbit coupling, which is left out, narrows the least direct gap by 0.12 eV, and may move the onsets by as much.", "In hindsight, the test on AgO probably shows no error of HSE06's.", "The remaining notes are on the crystal's structure and ground state.", "Another structure of this formula, one from Alexandria in space group Cmmm, lies 45 meV per atom below the crystal."]}, "run_times": {"this_property": ["HSE06 single point with band energies (12 atoms, 48 k-points, bands at 5 k-points): 23 s on 16 vCPUs (Intel Xeon).", "r²SCAN single point with independent-particle optics (12 atoms, 96 k-points, 48-point k-mesh for the optics, 99 bands, k·p interpolation between the k-points): 68 s on 4 vCPUs (Intel Xeon).", "r²SCAN single point with independent-particle optics (12 atoms, 96 k-points, 1 k-point for the optics, 21 empty bands): 26 s on 4 vCPUs (Intel Xeon).", "Together these used 12 vCPU-minutes."]}}